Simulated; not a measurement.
{"formula": "Ca2RhPtSn4", "space_group": "Amm2", "property": "Bader charges", "method": {"name": "r²SCAN, with Bader's analysis of the density", "program": "our DFT code", "known_error": "In our tests on over 100 crystals, our DFT code's and VASP's mean charges of an element differed by 0.01 e in the median, and by about 0.3 e at most, in perchlorates, where our DFT code's match a calculation with all the electrons."}, "notes": ["Sites are numbered by element in the order of the structure's list, and are given only where an element's atoms differ by 0.05 e or more.", "A Bader charge is not an oxidation state: in a salt it's usually smaller, and in an alloy it also counts how the atoms share the space.", "Our own script averages the atoms' charges, and gives any maximum of the density on a bond between two like atoms of a non-metal or metalloid to those atoms.", "Electrons between the atoms, as in an electride, count as an atom's unless the density has a maximum there.", "The values leave out spin–orbit coupling."], "values": {"mean_charges_e": {"Ca": 1.38, "Rh": -1.16, "Pt": -1.52, "Sn": -0.02}, "charges_of_unlike_sites_e": {"Sn1": -0.06, "Sn2": 0.02}, "mean_basin_volumes_Å3": {"Ca": 14.2, "Rh": 23.2, "Pt": 26.6, "Sn": 25.7}}, "structure": {"cell": {"a": 7.573, "b": 4.359, "c": 10.965}, "sites": [["Ca", "2a", 0, 0, 0], ["Ca", "2b", 0.5, 0, 0.1346], ["Rh", "2a", 0, 0, 0.2754], ["Pt", "2b", 0.5, 0, 0.8575], ["Sn", "4c", 0.2006, 0, 0.7097], ["Sn", "4c", 0.2923, 0, 0.4212]], "relaxed_in": "r²SCAN", "starting_structure": "a calculated one from the Open Quantum Materials Database"}, "ground_state": {"method": "r²SCAN", "program": "our DFT code", "energy_above_hull_meV_per_atom": 0, "magnetic_order": "none"}, "run_times": {"this_property": ["Our DFT code, r²SCAN single point with Bader charges (8 atoms, 540 k-points): 49 s on 4 vCPUs (AMD EPYC)."]}}